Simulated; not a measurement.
{"formula": "Bi3TiO7", "space_group": "C222_1", "property": "magnetic ground state among collinear orders", "method": {"name": "r²SCAN", "program": "dft", "known_error": "On oxides and halides that come out as metals without a U in our tests, it told rightly whether a magnet has a net moment or is an antiferromagnet in 25 of 44, and gave moments to 32 of 38 that have no magnetic order. Its competing phases and elements may have used one too. Put on one zero, their energies agreed within 0.13 meV per atom in nine of ten, but about one magnetic run in fifty ended in another state."}, "notes": ["The moments are spins alone, and a site's is that within a sphere whose radius is about 0.4 of its atom's shortest bond.", "A label such as O1 counts that element's sites, in the structure's order.", "The values with spin–orbit coupling rest on a further run, with no atom moved and the spins started along c. All the others leave it out.", "The polarisation is averaged over about 0.1 eV.", "Without a U, r²SCAN can turn an insulating oxide or halide with moments into a metal.", "r²SCAN can give a metal moments that are too large, or that the real one lacks, and can choose the wrong order."], "caution": "Some of these results are doubtful; see the notes after them.", "values": {"magnetic_order": "ferromagnetic", "kind_of_order_is_decided_in_this_method": false, "net_moment_μB_per_formula_unit": 0.37, "magnetisation_T": 0.028, "site_moments_μB": {"O1": 0.08, "O3": 0.08, "O5": 0.03}, "spin_polarisation_at_fermi_level_percent": 0, "with_spin_orbit": {"net_spin_moment_μB_per_formula_unit": 0.6}, "without_it_on_the_same_k_points": {"net_spin_moment_μB_per_formula_unit": 0.59}, "list_of_orders": [{"order": "parallel spins", "energy_meV_per_magnetic_atom": 0}, {"order": "no moments", "energy_meV_per_magnetic_atom": 0.6}]}, "structure": {"cell": {"a": 7.759, "b": 10.573, "c": 7.514}, "sites": [["Bi", "4a", 0.0512, 0, 0], ["Bi", "8c", 0.2344, 0.2649, 0.7602], ["Ti", "4a", 0.5126, 0, 0], ["O", "4b", 0, 0.1411, 0.25], ["O", "4b", 0, 0.5575, 0.25], ["O", "4b", 0, 0.8559, 0.25], ["O", "8c", 0.17, 0.3685, 0.0464], ["O", "8c", 0.2055, 0.3813, 0.4634]], "relaxed_in": "r²SCAN", "starting_structure": "a calculated one from the Alexandria database"}, "ground_state": {"method": "r²SCAN", "program": "dft", "energy_above_hull_meV_per_atom": 68}, "notes_on_the_results": {"notes": ["By their coarse meshes of k-points, the list's energies can be several meV off.", "The magnetic order is undecided, since the lowest states are too close to rank with confidence. One of them has no moments, and the values are for another.", "This is the lowest state found from six collinear starts. The list's distances and energies, per magnetic atom, are from rougher runs with fewer k-points, on the structure relaxed from parallel spins. With the full k-points, and relaxed only where that promised a gain, the best other state lies 0.3 meV per magnetic atom higher. The atoms that count as magnetic here are 2/7 of the O.", "The ground state's Fermi level lies about 0.4 eV below a gap of about 2.1 eV, with 2 holes between them for every 22 atoms. It isn't a half-metal: the majority spin has a gap of 2.29 eV, but the Fermi level lies 0.23 eV below it.", "Its states at the Fermi level have no value with spin–orbit coupling, since the ground state and the further runs with it and without it don't all have the same net moment, which may or may not be the coupling's doing."]}}